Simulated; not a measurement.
{"material": "amorphous SiO₂/largely crystalline HfO₂ with an oxide layer of 50% Ge and 50% Y", "family": "dipole layers between amorphous silica and largely crystalline hafnia", "design": {"dopant": "Y", "codopant": "Ge", "share": 50}, "added_cations_1e14_per_cm2": {"Ge": 3.63, "Y": 3.63}, "method": "Learned potentials made this structure. NEP89 quenched the two films, and PET-MAD relaxed them, and then, with every mass set to 25 u, melted the middle of the stack at 5000 K, held it at 3200 K for 4.5 ps, cooled it to 1400 K in 9 ps and then to 100 K, and relaxed it. r²SCAN at 500 eV (PAW, Γ point, dipole correction) then relaxed it for up to 12 steps, towards 0.12 eV/Å. Atoms tagged 0 stayed where the potentials put them, and those tagged 2 moved as one body. The undoped stacks' and crystalline oxides' values were calculated beforehand in the DFT code, with the same PAW files. A threshold shift is the vacuum step of a blank, which is the same stack with a layer of HfO₂, less this stack's.", "check_against_measurements": "This method missed its check: for six elements, differences between mean shifts were 0.32 V off, where 0.25 was allowed and predicting no change gives 0.44. That supports a large change's direction, and not its size. The other quantities are unchecked. No measured shift was compared for Ge. Measured with Y alone, in other stacks: −0.14 V for 0.1 nm of its oxide, and −0.22 V for 0.7 nm (Zheng et al., IEEE Transactions on Electron Devices, 2022).", "limits": "There is no silicon channel, gate metal or fixed charge, and the layer was put at the interface by hand. The potentials have no explicit long-range electrostatics. PET-MAD's energies favour large dipoles more than r²SCAN's do, so it probably exaggerates differences between layers. The slab's free faces can set its gap. The melt's height is fixed by an assumed volume for each oxide, which the added thickness mostly repeats.", "note": "This is one small glass. Its step scatters from glass to glass by 0.6 to 1.2 V, depending on the layer, so only the mean of many is a prediction. A state's shares are as the DFT code divides it among the atoms, and another division would give other shares.", "zero_of_the_shifts": "The blank only adds HfO₂ to HfO₂, which should shift nothing, yet its vacuum step lies 0.26 ± 0.05 V from that of the stack with no layer, for an unknown cause. So the zero of these shifts is unsure by about that much, and those from the blank were mostly more negative than the measured ones. This layer's mean shift is negative from the blank and positive from the stack with no layer, so the calculation doesn't show which way it moves a threshold.", "threshold_shift_of_all_cells_V": {"mean": -0.162, "standard_error": 0.073, "cells": 127, "mean_from_the_stack_with_no_layer": 0.098}, "r2SCAN": {"vacuum_step_hafnia_less_silica_eV": -2.308, "slab_gap_eV": 3.477, "highest_filled_state_shares": {"O": 0.95, "Si": 0.02, "Hf": 0.0, "Y": 0.02, "Ge": 0.0}, "lowest_empty_state_shares": {"O": 0.5, "Si": 0.0, "Hf": 0.47, "Y": 0.02, "Ge": 0.02}, "threshold_shift_V": 1.218, "largest_force_left_eV_per_angstrom": 0.1, "dopants": {"Ge": {"effective_coordination_number": 4.14, "oxygen_bond_angstrom": 1.775, "share_of_its_oxygens_on_Si": 0.2, "share_of_its_oxygens_on_Hf": 0.73}, "Y": {"effective_coordination_number": 5.06, "oxygen_bond_angstrom": 2.215, "share_of_its_oxygens_on_Si": 0.42, "share_of_its_oxygens_on_Hf": 0.58}}, "Si_O_Si_bridges": 40, "oxygens_on_one_Si": 16, "O_O_bonds": 0}, "structure_from_the_learned_potentials": {"cell_angstrom": [10.5, 10.5, 29.0], "elements": "O O O Si O O Si Si O O O O O O Si O O Si Si O O O Si O O Si Si Si Si O O O Si Si O O O O O O O O O Si O Si O O O O O O Si Si Si O Si O Si O Si O O Si O Si Si O O O O O O O Hf Hf O O O Hf O O O Hf O Hf Hf O O O O Hf O Hf O O Hf O Hf O Hf O O Hf O Hf O O O O O O Hf O O O O Hf Hf Hf O O O O O Hf O Hf O O O Hf Hf Hf O O Hf O Hf O O O O O Y O O Ge Y Y O O O O O O Y Ge O O O O O O Ge Ge", "tags": "0101010001001100011110011111000000101000011100110011001110000000111100112121111221111222211111112111122221221222211122112221111212112112212211211111111111111111111111", "positions_angstrom": [[1.491, 1.993, 8.643], [2.363, 4.214, 10.086], [9.067, 2.102, 5.137], [4.286, 8.769, 11.898], [9.126, 8.83, 7.295], [6.794, 7.585, 15.349], [10.117, 4.784, 8.019], [3.852, 3.66, 6.306], [1.049, 8.034, 7.362], [4.276, 8.394, 10.313], [8.272, 7.332, 5.295], [5.706, 0.946, 7.864], [7.528, 2.116, 9.652], [0.357, 10.123, 8.811], [5.2, 6.271, 6.921], [8.322, 10.027, 5.1], [3.523, 3.583, 7.866], [0.761, 0.922, 9.651], [7.649, 0.278, 16.713], [8.937, 3.476, 19.355], [8.922, 6.387, 11.506], [2.605, 4.09, 5.394], [10.39, 8.672, 8.298], [1.834, 0.435, 10.799], [8.323, 8.753, 11.7], [8.597, 2.213, 10.93], [9.548, 7.912, 11.133], [8.421, 4.373, 15.491], [1.323, 4.971, 5.769], [8.034, 4.657, 5.491], [4.728, 7.453, 5.915], [4.507, 6.543, 8.368], [7.152, 0.854, 8.616], [3.943, 8.838, 6.211], [2.358, 6.841, 9.776], [4.949, 4.838, 6.217], [9.975, 4.782, 9.561], [9.481, 3.463, 7.315], [6.614, 1.457, 5.419], [8.233, 0.871, 7.396], [0.058, 4.29, 5.029], [7.141, 10.036, 9.488], [2.953, 1.987, 12.646], [3.586, 7.7, 9.029], [1.112, 4.947, 7.397], [1.286, 8.006, 5.749], [10.014, 1.626, 10.372], [3.729, 2.039, 10.096], [4.82, 10.1, 5.784], [6.773, 6.34, 7.182], [7.992, 1.367, 12.131], [9.935, 7.812, 9.579], [9.26, 3.594, 5.698], [5.319, 1.043, 6.274], [2.759, 2.974, 9.137], [3.084, 5.797, 12.23], [3.218, 1.094, 11.311], [9.29, 6.03, 7.38], [9.034, 8.709, 5.67], [0.013, 8.662, 5.021], [8.076, 6.075, 6.298], [2.578, 8.879, 5.361], [1.52, 6.485, 5.272], [8.101, 0.973, 5.774], [5.768, 8.455, 12.478], [2.198, 5.609, 10.905], [9.748, 5.014, 11.122], [2.818, 4.234, 17.179], [3.565, 8.89, 7.79], [4.25, 2.17, 5.878], [4.35, 10.472, 11.724], [0.403, 8.394, 11.913], [6.846, 5.402, 23.273], [7.175, 9.367, 17.41], [4.134, 5.639, 23.372], [5.566, 7.929, 16.696], [3.278, 9.605, 21.271], [5.895, 7.841, 19.017], [8.251, 5.398, 14.291], [4.25, 1.736, 23.412], [8.158, 0.288, 23.414], [3.5, 0.359, 15.17], [5.954, 3.832, 19.834], [2.818, 6.646, 14.069], [2.637, 8.863, 18.468], [6.915, 7.33, 22.586], [1.351, 3.595, 21.803], [5.212, 7.352, 23.805], [10.431, 3.52, 23.392], [3.818, 7.811, 15.694], [1.269, 0.244, 16.583], [0.708, 4.064, 16.428], [1.592, 2.648, 15.065], [0.634, 8.754, 19.032], [8.386, 1.321, 21.012], [0.672, 5.184, 18.283], [9.508, 9.11, 23.208], [0.941, 7.116, 20.136], [5.473, 5.888, 19.343], [5.271, 5.896, 17.332], [7.815, 9.015, 19.352], [7.974, 8.088, 23.979], [8.261, 6.212, 21.441], [9.124, 5.139, 22.966], [5.641, 1.986, 21.979], [9.884, 1.521, 19.3], [2.664, 2.146, 22.33], [4.844, 5.426, 21.558], [4.532, 10.003, 17.221], [2.279, 5.052, 22.809], [2.928, 0.028, 23.572], [8.433, 9.043, 21.497], [6.336, 3.908, 21.824], [6.472, 0.69, 15.666], [3.488, 6.066, 19.303], [2.202, 3.703, 20.018], [10.207, 6.799, 23.452], [4.123, 8.966, 23.042], [4.693, 4.274, 16.212], [7.196, 3.333, 18.284], [4.581, 3.687, 23.887], [5.442, 0.047, 23.532], [7.969, 3.326, 22.871], [9.401, 10.085, 18.857], [1.22, 5.647, 15.163], [9.397, 5.616, 19.491], [6.444, 10.449, 19.878], [9.335, 1.831, 22.749], [7.932, 1.482, 17.836], [0.156, 0.382, 23.359], [9.17, 7.529, 18.918], [10.478, 1.22, 15.534], [6.778, 0.146, 21.906], [2.452, 9.21, 16.467], [1.059, 0.124, 19.871], [2.827, 7.38, 23.268], [1.637, 0.25, 21.838], [4.188, 5.337, 14.72], [1.243, 6.857, 22.06], [5.748, 8.8, 21.639], [0.264, 1.977, 21.216], [10.435, 5.083, 21.323], [0.785, 8.826, 22.175], [1.378, 8.255, 14.686], [10.078, 7.075, 15.76], [8.966, 0.037, 15.873], [4.464, 2.564, 15.051], [0.276, 9.072, 13.532], [7.486, 7.252, 13.337], [6.798, 10.258, 11.512], [9.311, 8.249, 14.118], [3.152, 8.32, 12.886], [0.154, 2.379, 17.562], [0.439, 0.271, 13.796], [5.189, 2.422, 17.478], [7.477, 5.444, 18.786], [4.456, 9.555, 19.48], [2.978, 1.867, 14.358], [7.013, 3.949, 16.271], [0.695, 8.199, 17.143], [0.718, 5.422, 11.626], [9.355, 5.133, 16.656], [9.491, 3.137, 15.256], [8.894, 3.72, 11.544], [2.346, 4.891, 18.793], [4.882, 1.073, 16.282]]}, "structure_after_r2SCAN": {"cell_angstrom": [10.5, 10.5, 29.0], "elements": "O O O Si O O Si Si O O O O O O Si O O Si Si O O O Si O O Si Si Si Si O O O Si Si O O O O O O O O O Si O Si O O O O O O Si Si Si O Si O Si O Si O O Si O Si Si O O O O O O O Hf Hf O O O Hf O O O Hf O Hf Hf O O O O Hf O Hf O O Hf O Hf O Hf O O Hf O Hf O O O O O O Hf O O O O Hf Hf Hf O O O O O Hf O Hf O O O Hf Hf Hf O O Hf O Hf O O O O O Y O O Ge Y Y O O O O O O Y Ge O O O O O O Ge Ge", "tags": "0101010001001100011110011111000000101000011100110011001110000000111100112121111221111222211111112111122221221222211122112221111212112112212211211111111111111111111111", "positions_angstrom": [[1.491, 1.993, 8.643], [2.348, 4.202, 10.076], [9.067, 2.102, 5.137], [4.276, 8.775, 11.87], [9.126, 8.83, 7.295], [6.731, 7.525, 15.232], [10.117, 4.784, 8.019], [3.852, 3.66, 6.306], [1.049, 8.034, 7.362], [4.254, 8.39, 10.295], [8.272, 7.332, 5.295], [5.706, 0.946, 7.864], [7.529, 2.098, 9.678], [0.342, 10.116, 8.826], [5.2, 6.271, 6.921], [8.322, 10.027, 5.1], [3.523, 3.583, 7.866], [0.769, 0.916, 9.643], [7.615, 0.21, 16.583], [8.865, 3.404, 19.209], [8.927, 6.356, 11.474], [2.605, 4.09, 5.394], [10.39, 8.672, 8.298], [1.849, 0.419, 10.771], [8.299, 8.719, 11.627], [8.621, 2.196, 10.937], [9.532, 7.879, 11.081], [8.403, 4.332, 15.4], [1.323, 4.971, 5.769], [8.034, 4.657, 5.491], [4.728, 7.453, 5.915], [4.507, 6.543, 8.368], [7.152, 0.854, 8.616], [3.943, 8.838, 6.211], [2.335, 6.837, 9.736], [4.949, 4.838, 6.217], [9.997, 4.756, 9.563], [9.481, 3.463, 7.315], [6.614, 1.457, 5.419], [8.233, 0.871, 7.396], [0.058, 4.29, 5.029], [7.136, 10.033, 9.482], [2.957, 2.0, 12.582], [3.573, 7.698, 9.009], [1.112, 4.947, 7.397], [1.286, 8.006, 5.749], [10.036, 1.633, 10.364], [3.741, 2.037, 10.061], [4.82, 10.1, 5.784], [6.773, 6.34, 7.182], [8.063, 1.324, 12.143], [9.933, 7.768, 9.54], [9.26, 3.594, 5.698], [5.319, 1.043, 6.274], [2.756, 2.972, 9.123], [3.124, 5.811, 12.156], [3.23, 1.09, 11.266], [9.29, 6.03, 7.38], [9.034, 8.709, 5.67], [0.013, 8.662, 5.021], [8.076, 6.075, 6.298], [2.578, 8.879, 5.361], [1.52, 6.485, 5.272], [8.101, 0.973, 5.774], [5.754, 8.456, 12.444], [2.2, 5.611, 10.864], [9.769, 4.99, 11.122], [2.79, 4.197, 17.094], [3.565, 8.89, 7.79], [4.25, 2.17, 5.878], [4.353, 10.473, 11.7], [0.387, 8.367, 11.847], [6.686, 5.375, 23.145], [7.154, 9.3, 17.277], [3.974, 5.612, 23.245], [5.534, 7.884, 16.588], [3.13, 9.585, 21.146], [5.882, 7.782, 18.91], [8.289, 5.412, 14.239], [4.091, 1.709, 23.284], [7.998, 0.26, 23.287], [3.461, 0.304, 15.082], [5.884, 3.808, 19.715], [2.786, 6.628, 13.991], [2.551, 8.866, 18.354], [6.756, 7.302, 22.458], [1.192, 3.568, 21.676], [5.052, 7.325, 23.678], [10.272, 3.492, 23.264], [3.768, 7.757, 15.612], [1.202, 0.19, 16.46], [0.701, 4.027, 16.327], [1.572, 2.606, 14.979], [0.57, 8.706, 18.91], [8.223, 1.292, 20.899], [0.629, 5.165, 18.161], [9.348, 9.083, 23.08], [0.985, 7.082, 20.001], [5.44, 5.849, 19.213], [5.242, 5.848, 17.207], [7.75, 8.973, 19.248], [7.815, 8.06, 23.851], [8.101, 6.185, 21.314], [8.964, 5.112, 22.839], [5.481, 1.959, 21.851], [9.814, 1.473, 19.137], [2.505, 2.119, 22.203], [4.684, 5.399, 21.43], [4.503, 9.946, 17.132], [2.12, 5.025, 22.682], [2.769, 0.001, 23.444], [8.273, 9.016, 21.37], [6.176, 3.881, 21.697], [6.426, 0.626, 15.549], [3.469, 6.079, 19.118], [2.12, 3.734, 19.933], [10.047, 6.772, 23.324], [3.964, 8.939, 22.914], [4.657, 4.241, 16.097], [7.109, 3.248, 18.148], [4.421, 3.66, 23.759], [5.282, 0.02, 23.405], [7.809, 3.299, 22.743], [9.33, 10.028, 18.743], [1.196, 5.604, 15.07], [9.304, 5.524, 19.307], [6.335, 10.387, 19.742], [9.176, 1.804, 22.621], [7.9, 1.413, 17.703], [-0.004, 0.354, 23.232], [9.111, 7.47, 18.856], [10.442, 1.191, 15.396], [6.618, 0.119, 21.779], [2.391, 9.171, 16.354], [0.968, 0.112, 19.73], [2.667, 7.352, 23.14], [1.478, 0.223, 21.711], [4.148, 5.288, 14.62], [1.084, 6.83, 21.933], [5.589, 8.773, 21.511], [0.115, 1.947, 21.082], [10.282, 5.069, 21.178], [0.626, 8.799, 22.047], [1.332, 8.212, 14.598], [10.027, 7.01, 15.642], [8.929, 0.009, 15.726], [4.44, 2.505, 14.984], [0.24, 9.045, 13.455], [7.454, 7.218, 13.232], [6.807, 10.265, 11.507], [9.272, 8.232, 14.039], [3.138, 8.33, 12.856], [0.118, 2.326, 17.443], [0.432, 0.244, 13.678], [5.191, 2.361, 17.399], [7.409, 5.363, 18.598], [4.368, 9.441, 19.398], [2.957, 1.817, 14.285], [6.984, 3.889, 16.138], [0.628, 8.139, 17.036], [0.736, 5.417, 11.632], [9.323, 5.071, 16.587], [9.478, 3.111, 15.137], [8.916, 3.702, 11.551], [2.297, 4.904, 18.691], [4.852, 1.014, 16.205]]}, "run_times": ["melt and quench of 2 cells with the learned potential PET-MAD, 64 runs (166 atoms): 2,985 to 5,822 s each on 4 vCPUs (AMD EPYC, Intel Xeon).", "r²SCAN relaxation, 128 runs (166 atoms): 103 to 894 s each on 16 vCPUs (AMD EPYC, Intel Xeon).", "HSE06 single point, 4 runs (166 atoms): 470 to 863 s each on 16 vCPUs (AMD EPYC, Intel Xeon)."]}